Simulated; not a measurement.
{"formula": "Ca5ZnO6", "space_group": "C2/m", "property": "lattice thermal conductivity", "of": {"temperature_K": 600}, "method": {"name": "the phonons' Boltzmann equation with three-phonon, four-phonon and isotope scattering, and wave-like tunnelling between branches, on forces from r²SCAN", "program": "The DFT code, phono3py 4.13 and FourPhonon 1.3, with our own scripts for the force constants", "known_error": "In our tests near 300 K, some in PBEsol, crystals that were too anharmonic for this method or had imaginary modes came out at 0.3 to 4 times the measured value."}, "notes": ["The crystal is taken as perfectly ordered, and any mixing of its elements on one kind of site, as in a solid solution, would usually lower the conductivity, and greatly if their masses differ widely.", "An element's sites are numbered in the order in which the structure lists them.", "Wavevectors q are in the reciprocal axes of the conventional cell. After ≡ comes the shortest equivalent one.", "The remaining notes are on the crystal's structure and ground state.", "The gap in r²SCAN is typically 20 to 30% too narrow, by our tests."], "caution": "Some of these results are doubtful; see the notes after them.", "structure": {"cell": {"a": 5.769, "b": 10.009, "c": 5.758, "beta": 109.37}, "sites": [["Ca", "2a", 0, 0, 0], ["Ca", "4g", 0, 0.3361, 0], ["Ca", "4h", 0, 0.1672, 0.5], ["Zn", "2d", 0, 0.5, 0.5], ["O", "4i", 0.2589, 0, 0.7417], ["O", "8j", 0.2444, 0.3381, 0.7465]], "relaxed_in": "r²SCAN", "starting_structure": "a calculated one from the Alexandria database"}, "values": {"conductivity_W_per_m_K": null}, "ground_state": {"method": "r²SCAN", "program": "dft", "energy_above_hull_meV_per_atom": 58, "magnetic_order": "none"}, "notes_on_the_results": {"notes": ["The conductivity isn't settled, since at 600 K the calculated widths of its phonons are on average 36.4% of their frequencies, counting none as over 100%, and we trust this perturbation theory only up to 8%. Without four-phonon scattering, whose calculated rates are unsure once they are so high, the mean width would be 19.0%. The fitted force constants give no imaginary phonon.", "The solution itself came to 1.01 W/(m K), as a mean over directions. That and the figures below may be far off, and count as no values. In our tests, crystals that were too anharmonic mostly came out at 0.4 to 0.9 times their measured conductivities, but CuI at 4 times. The force constants were fitted to the forces in 118 randomly displaced supercells, with Born charges found by perturbation theory with r²SCAN.", "By direction, the solution came to 1.00 W/(m K) along a, 1.00 along b and 1.02 along c.", "The heat capacity is 3.03 MJ/(m³ K). In displacements as large as classical thermal motion's, the cubic forces are 21% of the harmonic ones. The strongest bonds set that figure, which says little of a loosely held atom. Over all the modes, most of which carry little heat, the phonons' widths are on average 36.4% of their frequencies, and would be 19.0% without four-phonon scattering. Four-phonon collisions make 42% of the scattering of those that carry the heat.", "Half of the heat is carried by phonons below 328 cm⁻¹, and nine tenths below 506, in a spectrum that reaches 572. Half is carried by free paths of over 0.29 nm, in modes that hold 11% of the heat capacity. Half is carried by phonons that are faster than 2.2 km/s, and half by those that live longer than 0.15 ps. These medians follow whichever modes still carry the heat, so more scattering can raise them.", "By frequency, in steps of 100 cm⁻¹ from zero, the shares of the heat are 4, 15, 24, 23, 22 and 12%. By branch, counted from the lowest at each wavevector, the first 6 carry 1, 1, 1, 2, 5 and 4%, and the other 30 together 86%.", "These are the 8 modes with the largest shares of the heat on this mesh of 810 wavevectors, each with its number of equivalent wavevectors, its frequency, speed and lifetime, and their joint share: branch 3 at q = (0, 0, 1/9), ×2, 52 cm⁻¹, 7.3 km/s, 0.23 ps, 0.6%; branch 13 at q = (1/9, 1/5, 4/9), ×4, 232 cm⁻¹, 5.0 km/s, 0.27 ps, 0.4%; branch 13 at q = (1/9, 0, 4/9), ×2, 230 cm⁻¹, 5.7 km/s, 0.30 ps, 0.3%; branch 19 at q = (0, 1/5, 1/3), ×4, 297 cm⁻¹, 5.1 km/s, 0.18 ps, 0.3%; branch 2 at q = (0, 1/5, 0), ×2, 30 cm⁻¹, 4.4 km/s, 0.27 ps, 0.3%; branch 1 at q = (0, 0, 1/9), ×2, 27 cm⁻¹, 3.7 km/s, 0.36 ps, 0.2%; branch 14 at q = (1/9, 1/5, 4/9), ×4, 246 cm⁻¹, 5.4 km/s, 0.12 ps, 0.2%; branch 19 at q = (0, 2/5, 1/3), ×4, 295 cm⁻¹, 4.3 km/s, 0.18 ps, 0.2%. The modes nearest Γ also stand for the longer waves that the mesh misses, so their shares, and those of the lowest frequencies, depend on the mesh. The four-phonon rates are sampled at random, so the lifetime and share of a mode that is scattered mostly that way can be far off.", "It would be 40% higher without four-phonon scattering, the same with one isotope of each element, and the same by relaxation times. Tunnelling between modes gives 76% of it, or 0.77 W/(m K), which is left out of the shares of the heat above. In grains of 100 nm, whose walls scatter every phonon, it is 1.01 W/(m K), or 100% as much. Of the heat in those grains, tunnelling aside, half is carried below 328 cm⁻¹ and nine tenths below 506, and the lowest three branches carry 3%. With the bulk crystal's tunnelling, the conductivity within such a grain is 1.00 W/(m K) along a, 1.00 along b and 1.02 along c. Tunnelling isn't calculated again for the mean values without four-phonon scattering, with one isotope of each element and in grains, but is held at 0.77 W/(m K).", "By the fitted force constants, the lowest optical mode at Γ is 47 cm⁻¹, with 69% of its kinetic energy on Zn and 22% on O (20% on O2); and the lowest mode of the waves that double the cell, at the zone-boundary point q = (1, 0, 0) ≡ (0, 1, 0), is 30 cm⁻¹, with 84% of its kinetic energy on Zn. Under 40 cm⁻¹ the fit can be off by tens of cm⁻¹, and can hide a weak instability.", "At 600 K its phonons are strongly damped. Heat then also shifts their frequencies, which is left out, and can change the value by a third or more. This cell is nearly made up of copies of a smaller one, whose branches it folds together, so tunnelling's share isn't settled. In our test, on structures that a learned potential relaxed and with its forces, practically pure MgO, Si and AlN in cells of 16 to 64 atoms got 11 to 25% less conductivity than in their own cells, and up to 22% of it counted as tunnelling, against under 1%.", "A separate calculation of its harmonic spectrum, by frozen waves, found no imaginary mode at its own wavevectors."]}, "run_times": {"this_property": ["Drawing of randomly displaced supercells: 2 s on 4 vCPUs (AMD EPYC).", "r²SCAN single point, 68 runs: from 8 s (60 atoms, 6 k-points) to 24 s (60 atoms, 2×2×2 k-mesh) on 16 vCPUs (AMD EPYC), summing to 15 min.", "r²SCAN single point, 54 runs: from 12 s (36 atoms, 6 k-points) to 40 s (48 atoms, 2×2×2 k-mesh) on 4 vCPUs (AMD EPYC), summing to 20 min.", "r²SCAN DFPT permittivity and Born charges with their ground state (12 atoms, 4×4×4 k-mesh, further k-points of its own for the field's response): 17 s on 16 vCPUs (AMD EPYC).", "phono3py and FourPhonon, phonon Boltzmann transport with three-phonon scattering and randomly sampled four-phonon processes, after a fit of force constants to given forces (12 atoms, 810 three-phonon q-points): 6.4 min on 16 vCPUs (AMD EPYC).", "Together these used 7.0 vCPU-hours."]}}